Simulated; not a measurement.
{"formula": "La4Pt2Cu5", "space_group": "P2/m", "property": "relaxed structure and formation energy", "method": {"name": "r²SCAN", "program": "our DFT code", "known_error": "On alloys and other crystals with few anions or none in our tests, it missed measured formation enthalpies by 0.05 eV per atom and volumes by 1.5% on average. Its competing phases and elements may have used any of our builds. Put on one zero, their energies agreed within 0.13 meV per atom in nine of ten, but about one magnetic run in fifty ended in another state."}, "notes": ["The values with spin–orbit coupling rest on a further run, with no atom moved. All the others leave it out. In our tests on six compounds, our DFT code and VASP differed by 0.01 eV per atom on average in the coupling's effect on the formation energy.", "The hull is built from a list of measured and predicted phases of these elements, in the same method. Most of those were relaxed by a learned potential and then loosely by DFT, which in a few left the potential's cell as it was.", "In our tests the cohesive energies of 22 transition metals missed by 0.4 eV per atom on average, and a compound carries its elements' errors in proportion.", "The states at the Fermi level are averaged over about 0.1 eV.", "A label such as La1 counts that element's sites, in the structure's order.", "The formation energy is relative to double hcp La, fcc Pt and fcc Cu.", "Our list of phases has no other structure of this formula, so none was compared."], "structure": {"cell": {"a": 7.139, "b": 4.01, "c": 8.629, "beta": 86.62}, "sites": [["La", "2m", 0.2506, 0, 0.6304], ["La", "2m", 0.2626, 0, 0.1473], ["Pt", "2n", 0.4354, 0.5, 0.3529], ["Cu", "1b", 0, 0.5, 0], ["Cu", "2n", 0.0794, 0.5, 0.3757], ["Cu", "2n", 0.3619, 0.5, 0.9014]], "relaxed_in": "r²SCAN", "before_relaxation": {"source": "a guess, made by putting other elements into a known structure and scaling its cell", "space_group": "P2/m", "cell": {"a": 7.352, "b": 3.813, "c": 8.824, "beta": 91.88}, "sites": [["La", "2m", 0.26, 0, 0.5992], ["La", "2m", 0.284, 0, 0.1442], ["Pt", "2n", 0.4313, 0.5, 0.3583], ["Cu", "1b", 0, 0.5, 0], ["Cu", "2n", 0.0576, 0.5, 0.3467], ["Cu", "2n", 0.3471, 0.5, 0.8795]]}}, "values": {"formation_energy_eV_per_atom": -0.441, "energy_above_hull_meV_per_atom": 135, "cohesive_energy_eV_per_atom": 4.67, "band_gap_eV": 0.0, "states_at_fermi_level_per_eV_per_atom": 0.6, "unenhanced_sommerfeld_coefficient_mJ_per_K2_per_mol_of_atoms": 1.42, "density_g_per_cm3": 8.51, "volume_Å3_per_atom": 22.42, "magnetic_order": "none", "formation_energy_with_spin_orbit_eV_per_atom": -0.431, "band_gap_with_spin_orbit_eV": 0.0, "states_at_fermi_level_with_spin_orbit_per_eV_per_atom": 0.6, "dimensions_of_bonding": 3, "is_polar": false, "nearest_neighbours_Å": {"Cu–Cu": 2.37, "Pt–Cu": 2.54, "La–Cu": 2.97, "La–Pt": 2.99}, "neighbours": {"La1": "4 Pt (2 at 3.02 and 2 at 3.34 Å), 6 Cu (2 at 3.10, 2 at 3.22 and 2 at 3.26 Å) and 6 La at 4.01 to 4.16 Å [2 more Cu at 4.09 Å]", "La2": "8 Cu at 2.97 to 3.35 Å, 2 Pt at 2.99 Å and 6 La at 4.01 to 4.16 Å", "Pt": "2 Cu at 2.54 and 2.56 Å, 1 Pt at 2.75 Å and 6 La (2 at 2.99, 2 at 3.02 and 2 at 3.34 Å)", "Cu1": "4 Cu (2 at 2.67 and 2 at 3.32 Å, the nearest two 180° apart) and 4 La at 3.07 Å", "Cu2": "2 Cu at 2.37 and 3.32 Å, 1 Pt at 2.54 Å and 6 La (2 at 3.05, 2 at 3.10 and 2 at 3.26 Å)", "Cu3": "1 Pt at 2.56 Å, 2 Cu at 2.67 and 2.68 Å and 6 La (2 at 2.97, 2 at 3.22 and 2 at 3.35 Å)"}, "lowest_mixture_of_other_formulas": [{"formula": "LaCu2", "space_group": "P6/mmm", "share_of_atoms": 0.455, "formation_energy_eV_per_atom": -0.195, "structure_is_from": "the Materials Project"}, {"formula": "LaPt", "space_group": "Cmcm", "share_of_atoms": 0.364, "formation_energy_eV_per_atom": -1.273, "structure_is_from": "the Materials Project"}, {"formula": "LaCu5", "space_group": "P6/mmm", "share_of_atoms": 0.182, "formation_energy_eV_per_atom": -0.137, "structure_is_from": "the Materials Project"}], "energy_above_that_mixture_meV_per_atom": 135}, "notes_on_the_results": {"notes": ["DFT reaches this structure both by itself and after a learned potential has taken the relaxation's first steps. No distortion of lower symmetry was looked for, except any that an order of spins or orbitals brings, so the crystal may be unstable against one.", "No lower state came from starting with parallel or opposed spins."]}, "run_times": {"relaxation_and_ground_state": ["The learned potential PET-MAD, first guess at the structure, which DFT may not use (11 atoms): 13 s on 4 vCPUs (Intel Xeon).", "Our DFT code, r²SCAN single point, 4 runs (11 atoms): from 29 s (36 k-points, spin-polarised) to 33 s (144 k-points, light settings) on 4 vCPUs (Intel Xeon), summing to 2.1 min.", "Our DFT code, r²SCAN single point, 9 runs: from 11 s (11 atoms, 140 k-points, spin-polarised, light settings) to 69 s (22 atoms, 72 k-points, spin-polarised, light settings) on 16 vCPUs, summing to 3.4 min.", "Our DFT code, r²SCAN relaxation, 3 runs (11 atoms): from 8 s (72 k-points, 6 steps) to 52 s (168 k-points, 7 steps) on 16 vCPUs, summing to 71 s.", "Our DFT code, r²SCAN single point with band energies (11 atoms, 192 k-points, bands at 266 k-points): 22 s on 16 vCPUs (AMD EPYC).", "Our DFT code, r²SCAN single point with density of states (11 atoms, 84 k-points, 672-point k-mesh for the density of states): 11 s on 16 vCPUs (AMD EPYC).", "Our DFT code, r²SCAN+SOC single point with density of states (11 atoms, 84 k-points, 672-point k-mesh for the density of states): 55 s on 16 vCPUs (AMD EPYC).", "Together these used 1.8 vCPU-hours."]}}